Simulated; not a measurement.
{"formula": "Gd2Au2Sn", "space_group": "P4/mbm", "property": "surface energy and work function", "of": {"face": "(1 1 0)", "termination": "half a plane of Sn, with Gd at 0.88 Å beneath it as cut"}, "method": {"name": "r²SCAN on a slab", "program": "dft", "known_error": "In our r²SCAN tests on four faces of Fe and Ni, work functions were 0.25 to 1.0 eV too low, and Fe's mean surface energy matched measurement; other magnets' are untested."}, "notes": ["The slab was started in the crystal's magnetic order, and no other was tried at the face.", "The surface stress is rough: in our test on one face of a metal, it went from 0.8 to 1.9 N/m with the mesh and the thickness.", "The moments are sizes, for each element's outermost atoms, however deep those lie. Each is within a sphere whose radius is about 0.4 of its atom's shortest bond, so a change in that bond at the face changes the value by that alone.", "The cut leaves half of one plane on each side, and a face that ends in a whole plane can have very different values.", "The cut breaks 18.7 Gd–Sn (3.49 to 3.51 Å), 9.3 Au–Sn (3.11 to 3.13 Å) and 9.3 Gd–Au (2.96 Å) bonds per nm², for the two new faces together.", "The slab is bare and stoichiometric. A learned potential (PET-OMat, with Tb for Gd) chose its cut and starting positions, from which r²SCAN relaxed it. A reconstruction may have been missed, and no other thickness was tried.", "The values leave out spin–orbit coupling.", "The remaining notes are on the crystal's structure and ground state.", "r²SCAN can choose the wrong magnetic order in a metal."], "caution": "The crystal's structure or ground state is in some doubt; see the notes after the results.", "structure": {"cell": {"a": 7.917, "c": 3.83}, "sites": [["Gd", "4g", 0.1717, 0.6717, 0], ["Au", "4h", 0.3736, 0.8736, 0.5], ["Sn", "2b", 0, 0, 0.5]], "relaxed_in": "r²SCAN", "starting_structure": "a calculated one from the Materials Project", "slab": {"atoms": 40, "thickness_A": 11.2, "surface_cell": {"a": 7.66, "b": 11.2, "gamma": 90.0}}}, "values": {"surface_energy_J_per_m2": 1.13, "work_function_eV": 3.81, "tensile_surface_stress_averaged_over_directions_N_per_m": 0.3, "outer_atoms_move_out_from_slab_middle_A": {"Sn": -0.29}, "moment_within_spheres_of_topmost_atoms_μB": {"Gd": 7.13}, "their_moment_within_spheres_in_the_crystal_μB": {"Gd": 7.09}}, "ground_state": {"method": "r²SCAN", "program": "dft", "energy_above_hull_meV_per_atom": 35, "magnetic_order": "antiferromagnetic"}, "notes_on_the_results": {"notes": ["Another cut of this face gives 1.15 J/m², as the mean of its two sides.", "The remaining notes are on the crystal's structure and ground state.", "In its magnetic order, a distortion shifts atoms by up to 0.01 Å, which is averaged out in the structure that is given."]}, "run_times": {"this_property": ["The learned potential PET-OMat, first guess at the structure, which DFT may not use (20 atoms): 14 s on 4 vCPUs (AMD EPYC).", "The learned potential PET-OMat, screening and relaxations of candidate slabs, 3 runs (at most 96 atoms): from 1.8 min (1 face) to 4.3 min (8 faces) on 16 vCPUs (AMD EPYC), summing to 8.1 min.", "r²SCAN relaxation in a fixed cell, 5 runs (spin-polarised, cell with vacuum): from 5.5 min (40 atoms, 20 k-points, 6 steps) to 21 min (80 atoms, 15 k-points, 6 steps) on 16 vCPUs (Intel Xeon), summing to 56 min.", "r²SCAN relaxation in a fixed cell (80 atoms, 10 k-points, spin-polarised, cell with vacuum, 5 steps): 18 min on 32 vCPUs (Intel Xeon).", "r²SCAN single point, 10 runs (spin-polarised): from 2.8 min (20 atoms, 576 k-points) to 14 min (40 atoms, 252 k-points) on 16 vCPUs, summing to 80 min.", "r²SCAN single point (80 atoms, 24 k-points, spin-polarised, cell with vacuum): 15 min on 32 vCPUs (Intel Xeon).", "Together these used 56 vCPU-hours.", "These runs were for 6 cuts of its faces together."]}}